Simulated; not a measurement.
{"formula": "SrCuV2O7", "space_group": "Pnma", "property": "surface energy and band edges", "of": {"face": "(1 0 1)", "termination": "2 O, with Cu (out of CuV) at 0.54 Å, V (out of CuV) at 0.91 Å, 2 O at 1.19 Å and 2 O at 1.72 Å beneath it as cut"}, "method": {"name": "r²SCAN on a slab, with HSE06 for the band edges that are marked so", "program": "dft", "known_error": "Magnets with a gap are untested, and on ten faces of other crystals ionisation energies were on average 0.8 eV too low in r²SCAN and 0.4 eV off in HSE06, and up to 1.7 and 1.1 too low."}, "notes": ["The slab was started in the crystal's magnetic order, and no other was tried at the face.", "The band edges are the crystal's own, and leave out the face's states in the gap.", "The moments are sizes, for each element's outermost atoms, however deep those lie. Each is within a sphere whose radius is about 0.4 of its atom's shortest bond, so a change in that bond at the face changes the value by that alone.", "The cut isn't flat, but goes round some atoms.", "The slab's atoms weren't shaken in DFT, so any distortion that orders the orbitals at the face may have been missed. In our tests with a U on six faces whose ions have a choice of orbitals, shaking lowered two surface energies, by 12 and 23%.", "The slab is bare and stoichiometric. A learned potential (PET-OMat) chose its cut and starting positions, from which r²SCAN relaxed it, with its middle held. A reconstruction may have been missed.", "The remaining notes are on the crystal's structure and ground state.", "r²SCAN can choose the wrong magnetic order, or give one to a crystal that really has none."], "caution": "Some of these results are doubtful; see the notes after them.", "structure": {"cell": {"a": 14.441, "b": 5.453, "c": 7.409}, "sites": [["Sr", "4c", 0.2, 0.25, 0.1184], ["Cu", "4c", 0.1368, 0.25, 0.6116], ["V", "4c", 0.3887, 0.25, 0.8571], ["V", "4c", 0.4111, 0.25, 0.3865], ["O", "4c", 0.0247, 0.25, 0.1342], ["O", "4c", 0.3696, 0.25, 0.6175], ["O", "4c", 0.4945, 0.25, 0.9265], ["O", "8d", 0.1417, 0.0008, 0.7959], ["O", "8d", 0.1713, 0.4982, 0.4357]], "relaxed_in": "r²SCAN", "starting_structure": "a measured one from the Crystallography Open Database", "slab": {"atoms": 132, "thickness_A": 19.8, "surface_cell": {"a": 5.45, "b": 16.23, "gamma": 90.0}}}, "values": {"surface_energy_J_per_m2": 0.66, "ionisation_energy_eV": 7.68, "electron_affinity_eV": 6.26, "ionisation_energy_hse06_eV": 8.96, "electron_affinity_hse06_eV": 5.35, "gap_at_face_eV": 0.97, "filled_surface_states_above_valence_top_eV": 0.18, "empty_surface_states_below_conduction_bottom_eV": 0.26, "tensile_surface_stress_averaged_over_directions_N_per_m": -0.1, "outer_atoms_move_out_from_slab_middle_A": {"O": -0.19}, "moment_within_spheres_of_topmost_atoms_μB": {"Cu": 0.59}, "their_moment_within_spheres_in_the_crystal_μB": {"Cu": 0.68}}, "ground_state": {"method": "r²SCAN", "program": "dft", "energy_above_hull_meV_per_atom": 7, "magnetic_order": "ferromagnetic", "kind_of_order_is_decided_in_this_method": false}, "notes_on_the_results": {"notes": ["Relaxing moves Cu atoms by up to 1.0 Å, so the values are of a face that has rearranged, and may no longer end as it was cut.", "The cut breaks 9.0 Cu–O (1.94 Å) and 9.0 Sr–O (2.68 to 2.97 Å) bonds per nm², for the two new faces together.", "The remaining notes are on the crystal's structure and ground state.", "The magnetic order is undecided, since the lowest states are too close to rank with confidence.", "Without a U, the gap in r²SCAN of a compound with moments on an open d shell can be several times too narrow."]}, "run_times": {"this_property": ["The learned potential PET-OMat, first guess at the structure, which DFT may not use (44 atoms): 12 s on 4 vCPUs (AMD EPYC).", "The learned potential PET-OMat, screening and relaxations of candidate slabs, 4 runs: from 9.2 min (at most 96 atoms, 1 face) to 47 min (at most 200 atoms, 11 faces) on 16 vCPUs (AMD EPYC), summing to 84 min.", "r²SCAN relaxation in a fixed cell, 7 runs (spin-polarised, cell with vacuum): from 31 s (44 atoms, 9 k-points, 5 steps) to 9.8 min (176 atoms, 6 k-points, 7 steps) on 16 vCPUs (AMD EPYC), summing to 24 min.", "r²SCAN single point, 13 runs (spin-polarised): from 21 s (44 atoms, 24 k-points) to 6.7 min (176 atoms, 8 k-points, cell with vacuum) on 16 vCPUs (AMD EPYC), summing to 24 min.", "r²SCAN single point (44 atoms, 6 k-points, spin-polarised, cell with vacuum): 61 s on 4 vCPUs (AMD EPYC).", "r²SCAN single point with band energies, 4 runs (spin-polarised): from 16 s (44 atoms, 18 k-points, bands at 1 k-point) to 14 min (176 atoms, 8 k-points, bands at 18 k-points, cell with vacuum) on 16 vCPUs (AMD EPYC), summing to 24 min.", "HSE06 single point with band energies (44 atoms, 18 k-points, bands at 2 k-points, spin-polarised): 93 s on 32 vCPUs (AMD EPYC).", "HSE06 single point, 3 runs (spin-polarised, cell with vacuum): from 2.4 min (44 atoms, 6 k-points) to 6.6 min (88 atoms, 3 k-points) on 16 vCPUs (AMD EPYC), summing to 14 min.", "Together these used 46 vCPU-hours.", "These runs were for 4 cuts of its faces together."]}}